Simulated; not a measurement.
{"formula": "Bi2NiCrO6", "space_group": "P2_1/c", "property": "orbital make-up of the electronic states", "method": {"name": "r²SCAN+U (U = 2.4 eV on Ni and 1 eV on Cr), with Löwdin's projections of the states", "program": "our DFT code", "known_error": "In our tests on eleven compounds of Cr to Ni, VASP's U, which acts on other orbitals than our DFT code's, gave the d states 1 to 9 points more of the valence edge, in one made the lowest empty state another band's, and moved the d states' centre up by up to 0.4 eV and the anion's p down by up to 0.6 in the five where those were compared, while another choice of orbitals often changes a share by 10 to 60% of itself."}, "notes": ["Our DFT code projects the states on free atoms' orbitals, made orthogonal by Löwdin's method, and our own script averages over energy, so counts and shares are approximate.", "A shell's centre is the mean energy of the middle 80% of its filled states, over all its element's atoms, and its marks are the means around their 10% and 90% points. Its count includes its share of the bonds, so a formally empty shell has one too.", "What a shell has below the lowest energy that is counted, as in the 2s bands of N, O and F, is left out, so its count can be short.", "Energies are from the Fermi level, and states are counted down to −12 eV, or −17 for Bi 6s. A shell may have gaps between its marks, so its centre is a mean and needn't be a level. Weight in a distant band can pull a mark far out, and the centre too.", "The U lowers the filled states of the shell that it acts on and raises the empty ones, so these figures depend on its size.", "Densities of states are of both spins, and are converged to about 5%, except beside narrow peaks and in dips. Those at the Fermi level are averaged over about 0.1 eV, so beside a steep edge they take in its tail.", "The rest of the states lies in shells that aren't named, such as most elements' outer s, or in no orbital, as between the atoms. Most metals' empty p shells aren't projected on, so their neighbours' counts and shares take in part of that weight.", "These states are calculated without spin–orbit coupling, which would split Bi 6p.", "The remaining notes are on the crystal's structure and ground state.", "r²SCAN+U can choose the wrong magnetic order, or give one to a crystal that really has none."], "caution": "The crystal's structure or ground state is in some doubt; see the notes after the results.", "values": {"filled_shells": {"Bi 6s": {"electrons_per_atom": 1.8, "centre_eV": -8.73, "lower_mark_eV": -10.6, "upper_mark_eV": -1.2}, "Bi 6p": {"electrons_per_atom": 1.3, "centre_eV": -4.59, "lower_mark_eV": -6.2, "upper_mark_eV": -1.9}, "Ni 3d": {"electrons_per_atom": 8.2, "centre_eV": -3.54, "lower_mark_eV": -6.0, "upper_mark_eV": -1.7}, "Cr 3d": {"electrons_per_atom": 4.0, "centre_eV": -2.84, "lower_mark_eV": -5.8, "upper_mark_eV": -0.5}, "O 2p": {"electrons_per_atom": 5.0, "centre_eV": -3.49, "lower_mark_eV": -6.1, "upper_mark_eV": -1.2}}, "states_at_the_fermi_level_per_eV_per_atom": 0.21, "mean_states_per_eV_per_atom_in_ranges_from_the_fermi_level": {"−1.5 to 0 eV": 0.44, "−0.3 to 0 eV": 0.23, "0 to 0.3 eV": 0.26, "0 to 1.5 eV": 0.067}, "shares_at_the_fermi_level_percent": {"O 2p": 56, "Cr 3d": 28, "Bi 6s": 8, "Bi 6p": 2, "Ni 3d": 2, "the rest": 3}, "states_at_the_fermi_level_per_eV_per_atom_of_its_element": {"Bi 6s": 0.085, "Bi 6p": 0.025, "Ni 3d": 0.049, "Cr 3d": 0.57, "O 2p": 0.19}}, "structure": {"cell": {"a": 5.369, "b": 5.625, "c": 9.36, "beta": 124.59}, "sites": [["Bi", "4e", 0.2382, 0.054, 0.7482], ["Ni", "2a", 0, 0, 0], ["Cr", "2d", 0.5, 0, 0.5], ["O", "4e", 0.1545, 0.1881, 0.4543], ["O", "4e", 0.2658, 0.7078, 0.45], ["O", "4e", 0.357, 0.0341, 0.2564]], "relaxed_in": "r²SCAN+U (U = 2.4 eV on Ni and 1 eV on Cr)", "starting_structure": "a calculated one from the Alexandria database"}, "ground_state": {"method": "r²SCAN+U", "program": "our DFT code", "energy_above_hull_meV_per_atom": 53, "magnetic_order": "ferromagnetic"}, "notes_on_the_results": {"notes": ["Within 1.5 eV of the Fermi level the density of states, per eV and atom and averaged over about 0.1 eV, is highest (0.60) at −1.15 eV. Within 1.5 eV of the Fermi level it is lowest (0.000) at the upper end of that range.", "The remaining notes are on the crystal's structure and ground state.", "The electrons with a U may settle in several states, and this is the lowest that a search found in this cell.", "The crystal comes out as a metal with its U, which suits insulators: a U favours moments, and an order of charges or orbitals that would open a gap can be missed."]}, "run_times": {"this_property": ["Our DFT code, r²SCAN+U single point with density of states (20 atoms, 245 k-points, 1,296-point k-mesh for the density of states, spin-polarised): 4.1 min on 16 vCPUs (Intel Xeon)."]}}